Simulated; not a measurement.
{"formula": "Sc2Pt2Ga", "space_group": "C2/c", "property": "optical response and colour of a metal", "method": {"name": "r²SCAN", "program": "dft", "known_error": "In our tests on 21 metals, its reflectance near 633 nm missed the measured one by 4 percentage points in the median, but by 19 to 28 in copper, TiN and AuAl₂, and in an earlier test by 38 in VN."}, "notes": ["The spectrum is that of independent particles, without local fields or spin–orbit coupling. The free electrons' damping isn't calculated, but taken as 0.1 eV. The transitions between bands are smeared by 0.1 eV, and their lifetimes, which would smooth peaks and dips, are left out.", "A reflectance is a flat surface's at normal incidence, and the colour is that of its mirror reflection in daylight. They and ε are means over polarisations. The film is free-standing and has that mean ε, and the sunlight is AM1.5G. The sphere is far smaller than the wavelength, and a value for a range is a mean over photon energy. The dip is the lowest clear local minimum from 390 to 750 nm, and its place is only rough.", "The lowest plasmon is taken as the first energy at which ε₁ rises through zero with an ε₂ under 2, or under 5 if that zero is sharp. The strongest peak of energy loss can lie far higher. Over 8 eV ε₁ often grazes zero, so the plasmon can be many eV wide, and another zero could have counted. Its energy hasn't been tested against measurement."], "values": {"unscreened_plasma_energy_of_free_electrons_eV": 2.99, "least_unscreened_plasma_energy_over_polarisations_eV": 2.21, "polarisation_of_plasmon_and_onset": "in the direction in which the crystal conducts best", "lowest_plasmon_eV": 12.62, "interband_onset_eV": null, "reflectance_percent": {"450 nm": 43, "550 nm": 47, "633 nm": 55, "650 nm": 57}, "permittivity_at_633_nm": {"ε1": -2.0, "ε2": 15}, "dip_in_reflectance": {"wavelength_nm": 400, "reflectance_percent": 41}, "interband_ε2": {"0.5 eV": 85, "0.75 eV": 60, "1 eV": 35, "1.25 eV": 27, "1.5 eV": 22, "2 eV": 15, "3 eV": 11, "5 eV": 9.4}, "plasmonic_quality_−ε1/ε2_at_633_nm": 0.13, "colour_CIELAB": {"L*": 75, "a*": 4, "b*": 6, "C*": 7}, "sunlight_absorbed_by_an_opaque_piece_percent": 43, "daylight_through_a_10_nm_film_percent": 31, "width_of_hyperbolic_range_eV": 0.0, "absorption_of_a_small_sphere_in_water_um2_per_um3": {"400 to 700 nm": 18, "700 to 1350 nm": 5.3}, "mean_interband_ε2_from_800_to_2500_nm": 43}, "structure": {"cell": {"a": 9.579, "b": 5.274, "c": 7.411, "beta": 106.41}, "sites": [["Sc", "8f", 0.1545, 0.145, 0.1506], ["Pt", "8f", 0.1297, 0.3716, 0.4966], ["Ga", "4e", 0, 0.7043, 0.25]], "relaxed_in": "r²SCAN", "starting_structure": "a calculated one from the Alexandria database"}, "ground_state": {"method": "r²SCAN", "program": "dft", "energy_above_hull_meV_per_atom": 76, "magnetic_order": "none"}, "notes_on_the_results": {"notes": ["The free electrons' plasma energy is 2.99 eV (3.5 at 5° from c, 3.1 along b and 2.2 nearly perpendicular to the bc plane). The plasmon is given for light polarised in the direction in which the crystal conducts best. That polarisation's ε₁ first rises through zero at 2.34 eV, but with an ε₂ of 10 that is too damped to count as a plasmon. The lowest zero that is sharp, or has little loss, is the plasmon at 12.62 eV.", "For light polarised in the direction in which the crystal conducts best, the ε₂ of the transitions between bands is already over 1 at 0.3 eV, the lowest energy that is looked at, so no onset is given. A clear window, in which it stays under 1 just above the plasmon, is looked for only where the plasmon lies under 5 eV.", "At 633 nm, by axis, ε is −6.5 + 11i nearly perpendicular to the ab plane, −4.5 + 15i along b and 5.0 + 21i at 7° from a. Depending on the polarisation, the reflectance runs from 51 to 59%, a contrast of 8 points.", "The absorption of a small sphere of it in water has no strong, clear peak between 0.5 and 5 eV, but rises to 56 μm² per μm³ by 5 eV. The sphere's plasmon needs ε₁ near −3.5 and a small ε₂.", "From 2.51 eV to 4.23 eV, ε₁ is negative for one polarisation and positive for another, and that is the widest of several such stretches. But to count as hyperbolic it has to be larger in size than ε₂ in both, and no such range is 0.05 eV wide. Within that stretch it comes nearest at 3.94 eV, where ε is −2.1 + 12i at 22° from a and 2.4 + 14i at 38° from c."]}, "run_times": {"this_property": ["r²SCAN single point with independent-particle optics (10 atoms, 320 k-points, 160-point k-mesh for the optics, 165 bands, k·p interpolation between the k-points): 4.4 min on 4 vCPUs (Intel Xeon)."]}}